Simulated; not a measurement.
{"formula": "La13Ag2", "space_group": "P-1", "property": "magnetic ground state among collinear orders", "method": {"name": "r²SCAN", "program": "dft", "known_error": "On metals with no moment on V to Ni or in an f shell in our tests, it told rightly whether a magnet has a net moment or is an antiferromagnet in 4 of 7, gave moments to 7 of 18 that have no magnetic order, and made weak magnets' moments several times too large. Its competing phases and elements may have used any of our builds. Put on one zero, their energies agreed within 0.13 meV per atom in nine of ten, but about one magnetic run in fifty ended in another state."}, "notes": ["The moments are spins alone, and a site's is that within a sphere whose radius is about 0.4 of its atom's shortest bond.", "A label such as La2 counts that element's sites, in the structure's order."], "caution": "Some of these results are doubtful; see the notes after them.", "structure": {"cell": {"a": 6.721, "b": 8.833, "c": 9.796, "alpha": 68.67, "beta": 77.95, "gamma": 81.44}, "sites": [["La", "1a", 0, 0, 0], ["La", "2i", 0.0506, 0.4244, 0.6985], ["La", "2i", 0.2122, 0.1775, 0.2348], ["La", "2i", 0.2509, 0.5989, 0.9481], ["La", "2i", 0.2749, 0.9858, 0.6432], ["La", "2i", 0.4716, 0.3638, 0.4212], ["La", "2i", 0.4756, 0.7889, 0.1579], ["Ag", "2i", 0.1229, 0.7861, 0.4485]], "relaxed_in": "r²SCAN", "starting_structure": "a calculated one from the Alexandria database"}, "values": {"magnetic_order": "antiferromagnetic", "kind_of_order_is_decided_in_this_method": true, "net_moment_μB_per_formula_unit": 0.0, "site_moments_μB": {"La2": [0.13, -0.13], "La3": [0.09, -0.09], "La6": [0.04, -0.04], "La7": [0.11, -0.11]}, "list_of_orders": [{"order": "the ground state's order", "energy_meV_per_magnetic_atom": -8.5}, {"order": "no moments", "energy_meV_per_magnetic_atom": 0}]}, "ground_state": {"method": "r²SCAN", "program": "dft", "energy_above_hull_meV_per_atom": 13}, "notes_on_the_results": {"notes": ["By their coarse meshes of k-points, the list's energies can be several meV off.", "Spins are parallel out to 3.72 Å, and opposed in all of the La2–La2 pairs at 3.80 Å and in all of the La3–La7 pairs at 3.87 Å. The spins form (010) layers 1.2 to 3.2 Å apart, two up and two down. Only some starts reach its moments, and DFT often gives such a metal moments that the real one lacks, so this one's may not be real.", "This is the lowest state found from eight collinear starts. The list's distances and energies, per magnetic atom, are from rougher runs with fewer k-points, on the structure relaxed from parallel spins. With the two compared states relaxed and with the full k-points, this state lies 14.3 meV per magnetic atom below the state without moments. The atoms that count as magnetic here are 46% of the La."]}}